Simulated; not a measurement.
{"formula": "CrRhIr2", "space_group": "Ama2", "property": "electric field gradients and quadrupole couplings", "method": {"name": "r²SCAN", "program": "dft", "known_error": "These runs use the DFT code's usual PAW data, as the ground state did."}, "notes": ["The gradients are for atoms at rest. Vzz is the tensor's principal value of largest size. A coupling is the size of eQVzz/h, for the isotope's tabulated quadrupole moment Q (Stone, IAEA, INDC(NDS)-0833, 2021). A site's number counts its element's sites in the structure's order.", "Spin–orbit coupling is left out, which can move the gradients at and beside Ir. In our tests it moved some heavy elements' by next to nothing, and Bi's in Bi₂Se₃ by over half.", "The gradients are those of the magnetic state, whose order, uneven filling of the orbitals or slight distortion can give a site a gradient or an asymmetry that the structure's symmetry forbids. Where it makes a site's atoms differ, the largest is given. An NQR line leaves out the hyperfine field of that order, which would split it.", "The remaining notes are on the crystal's structure and ground state.", "r²SCAN puts the magnetic metals Cr, Fe and Co too low in energy beside many of their compounds, so one that has been made can seem unstable, most of all where that element is among its competing phases.", "A non-collinear magnetic order, of which none was calculated, may be lower.", "r²SCAN can give a metal moments that are too large, or that the real one lacks, and can choose the wrong order."], "caution": "Some of these results are doubtful; see the notes after them.", "values": {"sites": {"Cr": {"Vzz_1e21_V_per_m2": 0.81, "asymmetry": 0.33, "isotope": "53Cr", "quadrupole_coupling_size_MHz": 2.94, "highest_NQR_line_MHz": 1.5}, "Rh": {"Vzz_1e21_V_per_m2": -0.99, "asymmetry": 0.94}, "Ir1": {"Vzz_1e21_V_per_m2": 4.92, "asymmetry": 0.3, "Vzz_axis": "at 77° to its shortest bond (to Cr)", "isotope": "191Ir", "quadrupole_coupling_size_MHz": 97.0, "highest_NQR_line_MHz": 49.2}, "Ir2": {"Vzz_1e21_V_per_m2": 3.64, "asymmetry": 0.43, "Vzz_axis": "at 74° to its shortest bond (to Cr)", "isotope": "191Ir", "quadrupole_coupling_size_MHz": 71.9, "highest_NQR_line_MHz": 37.1}}}, "structure": {"cell": {"a": 4.305, "b": 9.38, "c": 5.403}, "sites": [["Cr", "4b", 0.25, 0.1675, 0], ["Rh", "4b", 0.25, 0.4164, 0.2524], ["Ir", "4b", 0.25, 0.1685, 0.5008], ["Ir", "4b", 0.25, 0.4156, 0.7469]], "relaxed_in": "r²SCAN", "starting_structure": "a calculated one from the Open Quantum Materials Database"}, "ground_state": {"method": "r²SCAN", "program": "dft", "energy_above_hull_meV_per_atom": 34, "magnetic_order": "antiferromagnetic", "kind_of_order_is_decided_in_this_method": false}, "notes_on_the_results": {"notes": ["By Löwdin's projections in the DFT code, Ir1's d orbitals hold 7.88 electrons, and dxy + dx²−y² − (dxz + dyz)/2 − dz² is −0.03, with z along the axis of Vzz; Ir2's d orbitals hold 7.86 electrons, and dxy + dx²−y² − (dxz + dyz)/2 − dz² is −0.03, with z along the axis of Vzz. These counts move charge from anions to cations, so they compare only between sites with like neighbours, and to about 0.03 electron. A positive imbalance makes Vzz more positive, but uneven p orbitals, which aren't counted, often outweigh it.", "The gradient at Ir1 and Ir2 is less sure than the known error says.", "At Cr and Rh, a coarser mesh of k-points may change the gradient by up to a quarter, or by 0.04 × 10²¹ V/m² where it is small.", "Where the asymmetry is near 1, Vzz's sign and axis say little.", "The remaining notes are on the crystal's structure and ground state.", "The magnetic order is undecided, since the lowest states are too close to rank with confidence.", "In its magnetic order, a distortion shifts atoms by up to 0.02 Å, which is averaged out in the structure that is given."]}, "run_times": {"this_property": ["r²SCAN single point with electric field gradients (16 atoms, 960 k-points, spin-polarised): 4.4 min on 16 vCPUs (Intel Xeon).", "r²SCAN single point with electric field gradients on a coarser k-mesh as a check (16 atoms, 405 k-points, spin-polarised): 77 s on 16 vCPUs (Intel Xeon).", "r²SCAN single point (16 atoms, 432 k-points, spin-polarised): 1.8 min on 16 vCPUs (AMD EPYC).", "Together these used 2.0 vCPU-hours."]}}